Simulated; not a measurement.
{"formula": "Na2TcCl2F4", "space_group": "C2/m", "property": "effective masses", "method": {"name": "r²SCAN without spin–orbit coupling or phonons, as the bare bands' conductivity masses, averaged over each edge's carriers at 300 K", "program": "The DFT code and BoltzTraP2 26.3.1"}, "notes": ["A carrier's mass is the harmonic mean over directions.", "The distance to the next band is the least at one k-point, among the states within 0.1 eV of the edge.", "A density-of-states mass is that of one band with both spins which would hold as many carriers.", "The moments are held in their order, which a real crystal may have lost at 300 K. Another order, even of nearly the same energy, can halve or double a heavy mass.", "Values are capped at 50 mₑ. A heavier mass is only rough, and the interpolation's noise can make it far too light.", "Coordinates of k are in the reciprocal axes of the conventional cell.", "The remaining notes are on the crystal's structure and ground state.", "r²SCAN can choose the wrong magnetic order, or give one to a crystal that really has none."], "caution": "Some of these results are doubtful; see the notes after them.", "values": {"electron_mass_mₑ": 10, "electron_masses_by_direction_mₑ": {"at 22° from the normal to the bc plane": 5.4, "along b": 11, "at 9° from [10−1]": "over 50"}, "electron_density_of_states_mass_mₑ": 6.3, "effective_density_of_conduction_states_at_300_K_per_cm3": 3.9e+20, "conduction_bottom_at": "zone-boundary point k = (1, 0, 0)", "distance_to_the_next_conduction_band_of_its_spin_eV": 0.03, "distance_to_the_conduction_bottom_of_the_other_spin_eV": 0.58, "hole_mass_mₑ": 2.6, "hole_masses_by_direction_mₑ": {"along b": 1.4, "at 17° from the normal to the ab plane": 2.2, "at 17° from a": "over 50"}, "hole_density_of_states_mass_mₑ": 2.7, "effective_density_of_valence_states_at_300_K_per_cm3": 1.1e+20, "valence_top_at": "zone-boundary point k = (1, 0, 0)", "distance_to_the_next_valence_band_of_its_spin_eV": 0.24, "distance_to_the_valence_top_of_the_other_spin_eV": 0.86}, "structure": {"cell": {"a": 10.491, "b": 6.989, "c": 5.884, "beta": 132.63}, "sites": [["Na", "4i", 0.3175, 0, 1.0223], ["Tc", "2a", 0, 0, 0], ["Cl", "4i", 0.2784, 0, 0.5005], ["F", "8j", 0.0872, 0.1891, 0.891]], "relaxed_in": "r²SCAN", "starting_structure": "a calculated one from the Alexandria database"}, "ground_state": {"method": "r²SCAN", "program": "dft", "energy_above_hull_meV_per_atom": 47, "magnetic_order": "ferromagnetic", "kind_of_order_is_decided_in_this_method": false}, "notes_on_the_results": {"notes": ["Electrons, whose edge lies at the zone-boundary point k = (1, 0, 0): 5.38 mₑ at 22° from the normal to the bc plane, 11.0 along b and 52 at 9° from [10−1], with a harmonic mean of 10.1. Their density-of-states mass, that of one band with both spins which would hold as many carriers as all their valleys do, is 6.27 mₑ. At the edge's own wavevector, the next band of its spin lies 0.22 eV higher. Among the states within 0.1 eV of the edge, that vertical distance falls to about 0.03 eV. The other spin's edge lies about 0.58 eV higher.", "Holes, whose edge lies at the zone-boundary point k = (1, 0, 0): 1.44 mₑ along b, 2.22 at 17° from the normal to the ab plane and 69 at 17° from a, with a harmonic mean of 2.59. Their density-of-states mass, that of one band with both spins which would hold as many carriers as all their valleys do, is 2.74 mₑ. At the edge's own wavevector, the next band of its spin lies 0.41 eV lower. Among the states within 0.1 eV of the edge, that vertical distance falls to about 0.24 eV. The other spin's edge lies about 0.86 eV lower.", "The remaining notes are on the crystal's structure and ground state.", "The crystal's relaxation moved far from the starting structure.", "The magnetic order is undecided, since the lowest states are too close to rank with confidence.", "The gap depends on the order: in r²SCAN and on the same k-points, another state, with opposed spins and no net moment, has a gap that is 0.30 eV wider.", "Without a U, the gap in r²SCAN of a compound with moments on an open d shell can be several times too narrow."], "on_the_method": {"known_error": "We have no test on magnets or on bands as narrow as its electrons', whose masses depend strongly on the functional, and whose real carriers often hop as small polarons."}}, "run_times": {"this_property": ["r²SCAN single point with band energies, 5 runs (9 atoms, 256 k-points, spin-polarised): from 11 s (bands at 259 k-points) to 23 s (bands at 320 k-points) on 16 vCPUs, summing to 94 s.", "BoltzTraP2, band interpolation and Boltzmann transport (9 atoms, 6 bands, 612 irreducible k-points): 9 s on 4 vCPUs (AMD EPYC).", "Together these used 26 vCPU-minutes."]}}